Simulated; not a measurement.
{"formula": "ZrSnO3", "space_group": "R-3", "property": "dielectric response", "method": {"name": "r²SCAN perturbation theory for the field, and r²SCAN+rVV10 finite displacements for the vibrations, at 0 K", "program": "dft", "known_error": "In our tests against measurements, in r²SCAN, electronic permittivities under 5, in transition metals' compounds, were typically 10% off (4 crystals), and static ones under 20 were 4% off (85, mostly measured at room temperature)."}, "notes": ["The indices and the reflectance, at normal incidence, hold well below the gap and above the vibrations, and the polarisability is by Clausius and Mossotti's relation. A single permittivity is a mean over directions, and the single index and the reflectance follow from the mean electronic permittivity. The principal indices are listed lowest first, and the birefringence is their spread.", "Tensors have x along a and y in the plane of a and b, and a Born tensor is that of the atom at its site's listed position, with a row for each direction of the field.", "The listed frequencies are harmonic, at Γ and transverse, with each degenerate set given once. Stability away from Γ wasn't calculated.", "The values leave out spin–orbit coupling.", "The remaining notes are on the crystal's structure and ground state.", "The gap in r²SCAN+rVV10 is typically 20 to 30% too narrow, by our tests."], "values": {"static_permittivity": 15.7, "electronic_permittivity": 4.59, "ionic_permittivity": 11.1, "refractive_index": 2.14, "principal_refractive_indices": [2.022, 2.199, 2.199], "birefringence": 0.178, "reflectance_below_the_gap": 0.132, "electronic_polarisability_Å3_per_formula_unit": 11.2, "static_permittivity_tensor": [[19.4, 0, 0], [0, 19.4, 0], [0, 0, 8.31]], "electronic_permittivity_tensor": [[4.84, 0, 0], [0, 4.84, 0], [0, 0, 4.09]], "born_charges_e": [{"site": "Zr", "mean": 5.38, "tensor": [[6.22, 0.09, 0], [-0.09, 6.22, 0], [0, 0, 3.72]]}, {"site": "Sn", "mean": 2.8, "tensor": [[2.77, -0.01, 0], [0.01, 2.77, 0], [0, 0, 2.87]]}, {"site": "O", "mean": -2.73, "tensor": [[-2.99, 0.04, -0.71], [0.1, -3.0, 1.48], [-0.57, 1.14, -2.19]]}], "infrared_active_frequencies_cm-1": [177, 177, 252, 306, 403, 459, 513, 611], "permittivity_that_each_adds": [0.54, 0.42, 6.07, 0.0, 2.8, 0.31, 0.98, 0.0], "other_optical_frequencies_cm-1": [88, 118, 159, 198, 318, 339, 403, 451, 494, 674], "highest_polar_longitudinal_frequency_cm-1": 677}, "structure": {"cell": {"a": 5.425, "c": 20.283}, "sites": [["Zr", "6c", 0, 0, 0.1677], ["Sn", "6c", 0, 0, 0.392], ["O", "18f", 0.0017, 0.3425, 0.5542]], "relaxed_in": "r²SCAN+rVV10", "starting_structure": "a calculated one from the Alexandria database"}, "ground_state": {"method": "r²SCAN+rVV10", "program": "dft", "energy_above_hull_meV_per_atom": 165, "magnetic_order": "none"}, "notes_on_the_results": {"notes": ["Of the 11.1 that the ions add to the mean permittivity, 6.07 comes from the vibration at 252 cm⁻¹ (kinetic energy 75% O and 25% Zr), 2.80 from that at 403 cm⁻¹ (94% O) and 0.98 from that at 513 cm⁻¹ (82% O and 17% Zr). The lowest vibration that adds 0.1 or more is at 177 cm⁻¹ (53% Sn, 34% Zr and 13% O), and adds 0.54. The polar vibrations' mean frequency, weighted by what each adds and taken over inverse squares, is 274 cm⁻¹.", "The lowest optical vibration's kinetic energy is 97% Zr, and the highest one's 98% O.", "The structure's symmetry forbids piezoelectricity."]}, "run_times": {"this_property": ["r²SCAN+rVV10 finite-difference Γ-point phonons with their ground state (10 atoms, 81 k-points): 66 s on 4 vCPUs (Intel Xeon 6975P-C).", "r²SCAN DFPT permittivity and Born charges with their ground state (10 atoms, 81 k-points, further k-points of its own for the field's response): 10 s on 4 vCPUs (AMD EPYC 9R05).", "Together these used 5.1 vCPU-minutes."]}}